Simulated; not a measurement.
{"formula": "La4Pt2In5", "space_group": "P2/m", "property": "optical response and colour of a metal", "method": {"name": "r²SCAN", "program": "dft", "known_error": "In our tests on 21 metals, its reflectance near 633 nm missed the measured one by 4 percentage points in the median, but by 19 to 28 in copper, TiN and AuAl₂, and in an earlier test by 38 in VN."}, "notes": ["The spectrum is that of independent particles, without local fields or spin–orbit coupling. The free electrons' damping isn't calculated, but taken as 0.1 eV. The transitions between bands are smeared by 0.1 eV, and their lifetimes, which would smooth peaks and dips, are left out.", "A reflectance is a flat surface's at normal incidence, and the colour is that of its mirror reflection in daylight. They and ε are means over polarisations. The film is free-standing and has that mean ε, and the sunlight is AM1.5G. The sphere is far smaller than the wavelength, and a value for a range is a mean over photon energy.", "r²SCAN misplaces the f levels of La, so the transitions from or to them are unreliable.", "The lowest plasmon is taken as the first energy at which ε₁ rises through zero with an ε₂ under 2, or under 5 if that zero is sharp. The strongest peak of energy loss can lie far higher. Over 8 eV ε₁ often grazes zero, so the plasmon can be many eV wide, and another zero could have counted. Its energy hasn't been tested against measurement."], "structure": {"cell": {"a": 7.918, "b": 3.828, "c": 10.057, "beta": 94.46}, "sites": [["La", "2m", 0.2672, 0, 0.5539], ["La", "2m", 0.332, 0, 0.1412], ["Pt", "2n", 0.4286, 0.5, 0.3603], ["In", "1b", 0, 0.5, 0], ["In", "2n", 0.0477, 0.5, 0.3085], ["In", "2n", 0.3088, 0.5, 0.8437]], "relaxed_in": "r²SCAN", "starting_structure": "a calculated one from the Alexandria database"}, "values": {"unscreened_plasma_energy_of_free_electrons_eV": 3.36, "least_unscreened_plasma_energy_over_polarisations_eV": 2.84, "polarisation_of_plasmon_and_onset": "in the direction in which the crystal conducts best", "lowest_plasmon_eV": 11.91, "interband_onset_eV": null, "reflectance_percent": {"450 nm": 47, "550 nm": 51, "633 nm": 57, "650 nm": 59}, "permittivity_at_633_nm": {"ε1": -5.5, "ε2": 15}, "interband_ε2": {"0.5 eV": 83, "0.75 eV": 53, "1 eV": 37, "1.25 eV": 27, "1.5 eV": 22, "2 eV": 14, "3 eV": 11, "5 eV": 7.4}, "plasmonic_quality_−ε1/ε2_at_633_nm": 0.37, "colour_CIELAB": {"L*": 77, "a*": 3, "b*": 5, "C*": 6}, "sunlight_absorbed_by_an_opaque_piece_percent": 39, "daylight_through_a_10_nm_film_percent": 32, "width_of_hyperbolic_range_eV": 0.0, "absorption_of_a_small_sphere_in_water_um2_per_um3": {"400 to 700 nm": 20, "700 to 1350 nm": 5.5}, "mean_interband_ε2_from_800_to_2500_nm": 41}, "ground_state": {"method": "r²SCAN", "program": "dft", "energy_above_hull_meV_per_atom": 84, "magnetic_order": "none"}, "notes_on_the_results": {"notes": ["The free electrons' plasma energy is 3.36 eV (4.2 along b, 2.9 nearly perpendicular to the bc plane and 2.8 at 6° from c). The plasmon is given for light polarised in the direction in which the crystal conducts best. That polarisation's ε₁ first rises through zero at 2.39 eV, but with an ε₂ of 10 that is too damped to count as a plasmon. The lowest zero that is sharp, or has little loss, is the plasmon at 11.91 eV.", "For light polarised in the direction in which the crystal conducts best, the ε₂ of the transitions between bands is already over 1 at 0.3 eV, the lowest energy that is looked at, so no onset is given. A clear window, in which it stays under 1 just above the plasmon, is looked for only where the plasmon lies under 5 eV.", "At 633 nm, depending on the polarisation, the reflectance runs from 53 to 60%, a contrast of 7 points.", "The absorption of a small sphere of it in water has no strong, clear peak between 0.5 and 5 eV, but rises to 72 μm² per μm³ by 5 eV. The sphere's plasmon needs ε₁ near −3.5 and a small ε₂.", "From 2.39 eV to 2.92 eV, ε₁ is negative for one polarisation and positive for another, and that is the widest of several such stretches. But to count as hyperbolic it has to be larger in size than ε₂ in both, and no such range is 0.05 eV wide. Within that stretch it comes nearest at 2.68 eV, where ε is −2.4 + 12i at 27° from a and 0.88 + 11i along b."]}, "run_times": {"this_property": ["r²SCAN single point with independent-particle optics (11 atoms, 192 k-points, 96-point k-mesh for the optics, 217 bands, k·p interpolation between the k-points): 2.0 min on 16 vCPUs (Intel Xeon)."]}}